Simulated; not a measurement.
{"formula": "LaFe4P12", "space_group": "Im-3", "property": "optical response and colour of a metal", "method": {"name": "r²SCAN", "program": "dft", "known_error": "In our tests on 21 metals, its reflectance near 633 nm missed the measured one by 4 percentage points in the median, but by 19 to 28 in copper, TiN and AuAl₂, and in an earlier test by 38 in VN."}, "notes": ["The spectrum is that of independent particles, without local fields or spin–orbit coupling. The free electrons' damping isn't calculated, but taken as 0.1 eV. The transitions between bands are smeared by 0.1 eV, and their lifetimes, which would smooth peaks and dips, are left out.", "A reflectance is a flat surface's at normal incidence, and the colour is that of its mirror reflection in daylight. They and ε are means over polarisations. The film is free-standing and has that mean ε, and the sunlight is AM1.5G. The sphere is far smaller than the wavelength, and a value for a range is a mean over photon energy.", "r²SCAN misplaces the f levels of La, so the transitions from or to them are unreliable.", "The lowest plasmon is taken as the first energy at which ε₁ rises through zero with an ε₂ under 2, or under 5 if that zero is sharp. The strongest peak of energy loss can lie far higher. Over 8 eV ε₁ often grazes zero, so the plasmon can be many eV wide, and another zero could have counted. Its energy hasn't been tested against measurement."], "values": {"unscreened_plasma_energy_of_free_electrons_eV": 1.6, "lowest_plasmon_eV": 22.99, "interband_onset_eV": null, "reflectance_percent": {"450 nm": 48, "550 nm": 47, "633 nm": 48, "650 nm": 47}, "permittivity_at_633_nm": {"ε1": 28, "ε2": 7.7}, "interband_ε2": {"0.5 eV": 12, "0.75 eV": 3.9, "1 eV": 3.1, "1.25 eV": 2.0, "1.5 eV": 2.1, "2 eV": 9.7, "3 eV": 18, "5 eV": 18}, "colour_CIELAB": {"L*": 75, "a*": 1, "b*": 0, "C*": 1}, "sunlight_absorbed_by_an_opaque_piece_percent": 57, "daylight_through_a_10_nm_film_percent": 22, "absorption_of_a_small_sphere_in_water_um2_per_um3": {"400 to 700 nm": 4.4, "700 to 1350 nm": 0.75}, "mean_interband_ε2_from_800_to_2500_nm": 3.6}, "structure": {"cell": {"a": 7.804}, "sites": [["La", "2a", 0, 0, 0], ["Fe", "8c", 0.25, 0.25, 0.25], ["P", "24g", 0, 0.1515, 0.3537]], "relaxed_in": "r²SCAN", "starting_structure": "a measured one from the Crystallography Open Database"}, "ground_state": {"method": "r²SCAN", "program": "dft", "energy_above_hull_meV_per_atom": 0, "magnetic_order": "none"}, "notes_on_the_results": {"notes": ["The mean ε₁ first rises through zero at 0.53 eV, but with an ε₂ of 12 that is too damped to count as a plasmon. The lowest zero that is sharp, or has little loss, is the plasmon at 22.99 eV.", "Up to 8 eV, the mean ε₂ of the transitions between bands has a local peak of 26 at 3.6 eV. It is already over 1 at 0.3 eV, the lowest energy that is looked at, so no onset is given. A clear window, in which it stays under 1 just above the plasmon, is looked for only where the plasmon lies under 5 eV.", "Between 0.5 and 5 eV, a small sphere of it in water absorbs with its most prominent peak at 0.56 eV, where its cross-section for each volume is 4.7 μm² per μm³ and ε is 1.8 + 10i. By 5 eV that cross-section has risen further, to 29. The sphere's plasmon needs ε₁ near −3.5 and a small ε₂.", "The remaining notes are on the crystal's structure and ground state.", "The ground state's Fermi level lies about 1.0 eV below a gap of about 0.4 eV, with 1 hole between them for every 17 atoms."]}, "run_times": {"this_property": ["r²SCAN single point with independent-particle optics (17 atoms, 256 k-points, 106 empty bands): 7.5 min on 4 vCPUs (AMD EPYC)."]}}